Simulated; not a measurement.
{"formula": "BaSmCuSe2S", "space_group": "Cmcm", "property": "effective masses", "method": {"name": "r²SCAN+rVV10 without spin–orbit coupling or phonons, as the bare bands' conductivity masses, averaged over each edge's carriers at 300 K", "program": "Our DFT code and BoltzTraP2 26.3.1", "known_error": "We have no test with 4f electrons in the core, and in our tests against HSE06 with spin–orbit coupling, r²SCAN's mean masses were 8% off for the electrons of 12 semiconductors and 13% off for the holes of nine, which were mostly too light."}, "notes": ["A carrier's mass is the harmonic mean over directions.", "The distance to the next band is the least at one k-point, among the states within 0.1 eV of the edge.", "Real 4f levels, which are left out, can lie within the gap, and then take the place of a band edge.", "Coordinates of k are in the reciprocal axes of the conventional cell.", "The remaining notes are on the crystal's structure and ground state.", "Sm is calculated as trivalent, with its 4f electrons held in the core, so their moment and levels are left out. Its PAW file is pslibrary's, regenerated with an added f projector that was set by agreement with VASP.", "Sm's empty 4f level may really lie below the conduction band, and narrow the gap.", "r²SCAN+rVV10 puts Cu's and Ag's filled d levels too high, so such a compound's gap is typically 0.6 to 1.1 eV too narrow, and can close."], "values": {"electron_mass_mₑ": 0.53, "electron_masses_by_direction_mₑ": {"along a": 0.33, "along b": 0.68, "along c": 0.84}, "electron_density_of_states_mass_mₑ": 0.56, "effective_density_of_conduction_states_at_300_K_per_cm3": 1.1e+19, "conduction_bottom_at": "zone-boundary point k = (0, 1, 0)", "distance_to_the_next_conduction_band_eV": 0.52, "hole_mass_mₑ": 0.82, "hole_masses_by_direction_mₑ": {"along a": 0.46, "along b": 1.1, "along c": 1.6}, "hole_density_of_states_mass_mₑ": 0.87, "effective_density_of_valence_states_at_300_K_per_cm3": 2e+19, "valence_top_at": "Γ", "distance_to_the_next_valence_band_eV": 0.03}, "structure": {"cell": {"a": 4.133, "b": 13.807, "c": 10.5}, "sites": [["Ba", "4c", 0, 0.2645, 0.25], ["Sm", "4a", 0, 0, 0], ["Cu", "4c", 0, 0.53, 0.25], ["Se", "8f", 0, 0.3606, 0.5647], ["S", "4c", 0, 0.9375, 0.25]], "relaxed_in": "r²SCAN+rVV10", "starting_structure": "a calculated one from the Open Quantum Materials Database"}, "ground_state": {"method": "r²SCAN+rVV10", "program": "our DFT code", "energy_above_hull_meV_per_atom": 0, "magnetic_order_without_4f_moments": "none"}, "run_times": {"this_property": ["Our DFT code, r²SCAN+rVV10 single point with band energies, 6 runs (12 atoms, 48 k-points): from 7 s (bands at 221 k-points) to 29 s (bands at 145 k-points) on 16 vCPUs, summing to 1.7 min.", "BoltzTraP2, band interpolation and Boltzmann transport (12 atoms, 6 bands, 488 irreducible k-points): 13 s on 4 vCPUs (Intel Xeon).", "Together these used 28 vCPU-minutes."]}}